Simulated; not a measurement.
{"material": "amorphous SiO₂/largely crystalline HfO₂ with an oxide layer of 75% Nb and 25% Dy", "family": "dipole layers between amorphous silica and largely crystalline hafnia", "design": {"dopant": "Dy", "codopant": "Nb", "share": 75}, "added_cations_1e14_per_cm2": {"Dy": 1.81, "Nb": 5.44}, "method": "Learned potentials made this structure. NEP89 quenched the two films, and PET-MAD relaxed them, and then, with every mass set to 25 u, melted the middle of the stack at 5000 K, held it at 3200 K for 4.5 ps, cooled it to 1400 K in 9 ps and then to 100 K, and relaxed it. r²SCAN in our DFT code at 500 eV (PAW, Γ point, dipole correction) then relaxed it for up to 12 steps, towards 0.12 eV/Å. Atoms tagged 0 stayed where the potentials put them, and those tagged 2 moved as one body. The undoped stacks' and crystalline oxides' values were calculated beforehand in our DFT code, with the same PAW files. A threshold shift is the vacuum step of a blank, which is the same stack with a layer of HfO₂, less this stack's. The learned potential is poor for open 4f shells, so it melted Y in place of Dy, and only the DFT relaxation tells the two apart. There Dy is trivalent, with its 4f electrons held in the core, so their levels are left out of the gap.", "check_against_measurements": "This method missed its check: for six elements, differences between mean shifts were 0.32 V off, where 0.25 was allowed and predicting no change gives 0.44. That supports a large change's direction, and not its size. The other quantities are unchecked. Measured with Dy alone, in other stacks: about −0.25 V from a 1 nm cap, of which an unknown share reached the interface (Van Elshocht et al., Journal of Vacuum Science and Technology B 27, 209, 2009). No measured shift was compared for Nb.", "limits": "There is no silicon channel, gate metal or fixed charge, and the layer was put at the interface by hand. The potentials have no explicit long-range electrostatics. PET-MAD's energies favour large dipoles more than r²SCAN's do, so it probably exaggerates differences between layers. The slab's free faces can set its gap. The melt's height is fixed by an assumed volume for each oxide, which the added thickness mostly repeats.", "note": "This is one small glass. Its step scatters from glass to glass by 0.6 to 1.2 V, depending on the layer, so only the mean of many is a prediction. A state's shares are as our DFT code divides it among the atoms, and another division would give other shares.", "caution": "Some of these results are doubtful; see the notes after them.", "zero_of_the_shifts": "The blank only adds HfO₂ to HfO₂, which should shift nothing, yet its vacuum step lies 0.26 ± 0.05 V from that of the stack with no layer, for an unknown cause. So the zero of these shifts is unsure by about that much, and those from the blank were mostly more negative than the measured ones. This layer's mean shift is negative from the blank and positive from the stack with no layer, so the calculation doesn't show which way it moves a threshold.", "threshold_shift_of_all_cells_V": {"mean": -0.151, "standard_error": 0.07, "cells": 128, "mean_from_the_stack_with_no_layer": 0.113}, "r2SCAN": {"vacuum_step_hafnia_less_silica_eV": -1.546, "slab_gap_eV": 3.139, "highest_filled_state_shares": {"O": 0.93, "Si": 0.0, "Hf": 0.07, "Nb": 0.0, "Dy": 0.0}, "lowest_empty_state_shares": {"O": 0.32, "Si": 0.01, "Hf": 0.02, "Nb": 0.65, "Dy": 0.0}, "threshold_shift_V": -0.399, "largest_force_left_eV_per_angstrom": 0.108, "dopants": {"Dy": {"effective_coordination_number": 4.9, "oxygen_bond_angstrom": 2.213, "share_of_its_oxygens_on_Si": 0.2, "share_of_its_oxygens_on_Hf": 0.5}, "Nb": {"effective_coordination_number": 4.46, "oxygen_bond_angstrom": 1.899, "share_of_its_oxygens_on_Si": 0.28, "share_of_its_oxygens_on_Hf": 0.4}}, "Si_O_Si_bridges": 44, "oxygens_on_one_Si": 8, "O_O_bonds": 0}, "structure_from_the_learned_potentials": {"cell_angstrom": [10.5, 10.5, 30.0], "elements": "O O O O O Si Si O Si Si Si Si O O O O O O Si O O O Si O Si Si O Si Si O O O O O O Si O O O O Si O O O O Si Si Si O O O Si Si Si O O O O O O O Si O O O Si O O Si Si O O Hf Hf O Hf Hf O Hf O O O O O Hf O O O O Hf O O Hf Hf Hf Hf Hf O Hf O O Hf Hf O O O O O O O O Hf O O Hf O Hf O O O O O Hf O O Hf O O O O O Hf O O O O Hf O Hf O O O Hf O O Nb O O O O O Dy O O Nb O Nb Dy O O O Nb O O Nb O O Nb O O", "tags": "11100010101011010011110001001100010111001110101101010011110111000111000021212112221112111112212111112221211122222222222121111112212221112112122211111111111111111111111111", "positions_angstrom": [[6.991, 0.594, 9.488], [1.193, 7.862, 9.846], [10.015, 8.562, 12.722], [3.056, 2.138, 5.467], [9.836, 2.84, 7.759], [6.588, 8.017, 8.716], [9.308, 7.093, 12.452], [6.633, 6.939, 7.512], [2.728, 8.23, 9.481], [5.746, 5.693, 7.024], [5.129, 4.455, 12.788], [9.728, 3.36, 6.205], [9.031, 9.989, 10.736], [3.912, 1.689, 13.85], [7.892, 8.933, 8.561], [2.882, 1.27, 11.316], [4.562, 0.267, 6.634], [6.863, 2.815, 7.699], [6.331, 7.025, 11.719], [1.226, 3.124, 12.035], [7.757, 1.988, 11.453], [6.36, 7.369, 10.152], [1.737, 2.535, 6.3], [1.404, 1.349, 7.376], [3.181, 6.99, 6.879], [0.685, 6.338, 10.15], [0.522, 5.616, 8.708], [4.098, 9.515, 7.5], [9.696, 10.087, 12.204], [3.629, 9.86, 12.988], [2.936, 9.624, 8.652], [5.341, 8.984, 8.39], [10.031, 4.957, 6.33], [0.541, 0.494, 12.143], [1.696, 6.51, 6.478], [1.313, 1.66, 11.315], [3.516, 8.278, 10.868], [2.757, 7.486, 13.308], [3.284, 7.019, 8.514], [5.412, 4.876, 8.385], [3.955, 0.876, 12.48], [0.636, 1.725, 9.844], [5.965, 5.463, 11.852], [1.871, 3.975, 7.069], [3.714, 4.096, 12.083], [6.883, 3.196, 6.105], [2.133, 4.455, 12.227], [2.154, 6.545, 14.451], [3.531, 8.483, 6.378], [1.887, 5.108, 13.721], [0.426, 2.668, 5.344], [3.784, 8.369, 12.445], [5.512, 3.273, 8.499], [0.095, 1.511, 8.332], [9.835, 6.472, 11.034], [7.75, 7.431, 12.316], [1.757, 5.52, 11.062], [7.354, 1.494, 15.107], [6.562, 4.777, 5.975], [5.425, 0.815, 11.736], [8.784, 0.331, 13.346], [8.375, 10.267, 9.284], [9.449, 0.382, 8.234], [4.343, 6.039, 6.299], [8.344, 2.953, 5.497], [6.417, 1.528, 10.667], [5.604, 2.773, 10.021], [5.295, 7.864, 12.624], [0.892, 5.282, 7.17], [4.426, 1.811, 6.257], [4.299, 2.592, 7.68], [5.72, 2.302, 5.409], [7.396, 1.818, 24.226], [0.351, 3.036, 20.43], [2.144, 0.675, 24.645], [0.344, 8.147, 20.527], [3.896, 1.825, 24.225], [7.495, 9.375, 18.991], [9.09, 0.241, 19.286], [2.14, 5.928, 24.653], [0.393, 3.078, 22.646], [9.144, 8.368, 24.594], [5.471, 6.816, 20.714], [3.752, 6.825, 18.678], [3.774, 2.979, 20.581], [5.648, 0.674, 24.648], [3.79, 4.288, 19.069], [5.547, 9.398, 20.931], [2.006, 1.816, 20.693], [7.577, 3.069, 20.547], [9.191, 4.228, 20.969], [0.391, 5.603, 22.838], [3.891, 7.078, 24.223], [2.177, 0.366, 19.305], [9.144, 9.736, 23.116], [5.7, 5.461, 19.136], [7.49, 7.882, 20.429], [5.341, 5.549, 17.087], [7.008, 2.48, 17.031], [3.833, 9.347, 18.766], [9.141, 5.926, 24.656], [0.393, 1.821, 24.226], [5.645, 9.739, 23.12], [7.026, 1.275, 19.896], [5.643, 5.93, 24.652], [2.28, 9.542, 20.949], [9.289, 1.766, 20.574], [7.688, 4.09, 15.885], [7.396, 0.353, 22.828], [5.643, 3.116, 24.6], [9.144, 3.113, 24.608], [2.143, 9.742, 23.116], [2.14, 8.369, 24.589], [0.392, 8.329, 22.636], [7.394, 7.075, 24.225], [0.392, 0.356, 22.83], [9.143, 4.485, 23.133], [7.403, 3.076, 22.647], [5.64, 8.371, 24.595], [0.399, 9.679, 19.149], [3.894, 8.33, 22.637], [7.221, 6.603, 18.936], [2.15, 5.534, 19.296], [0.765, 6.959, 18.483], [0.49, 1.638, 18.685], [5.731, 0.004, 19.17], [6.144, 3.246, 13.137], [7.398, 8.325, 22.638], [3.892, 5.602, 22.84], [5.679, 4.012, 20.938], [3.897, 0.356, 22.832], [5.643, 4.49, 23.13], [2.145, 3.116, 24.6], [5.158, 2.955, 16.109], [9.28, 7.029, 20.569], [2.628, 3.836, 16.486], [0.392, 7.077, 24.222], [0.809, 7.141, 15.108], [3.889, 8.088, 20.543], [9.142, 0.67, 24.646], [0.049, 3.997, 16.065], [7.395, 5.602, 22.839], [2.14, 4.489, 23.129], [3.895, 3.078, 22.643], [4.214, 1.258, 19.75], [9.203, 4.858, 15.225], [6.938, 3.729, 18.684], [0.857, 4.078, 18.691], [1.878, 8.797, 16.825], [9.07, 3.331, 13.722], [0.542, 1.493, 15.819], [9.242, 0.378, 15.606], [9.19, 6.348, 16.466], [9.539, 9.087, 16.738], [7.724, 2.226, 13.359], [4.772, 5.13, 14.216], [4.297, 4.594, 15.973], [4.181, 0.897, 15.845], [9.425, 6.014, 13.643], [2.083, 4.321, 20.998], [5.803, 0.844, 17.346], [1.195, 2.628, 17.097], [8.575, 1.299, 17.52], [2.099, 6.968, 20.724], [3.504, 8.106, 17.086], [3.143, 6.506, 15.792], [2.676, 1.314, 17.434], [0.042, 7.581, 16.82], [4.556, 9.151, 16.075], [9.136, 9.525, 21.003]]}, "structure_after_r2SCAN": {"cell_angstrom": [10.5, 10.5, 30.0], "elements": "O O O O O Si Si O Si Si Si Si O O O O O O Si O O O Si O Si Si O Si Si O O O O O O Si O O O O Si O O O O Si Si Si O O O Si Si Si O O O O O O O Si O O O Si O O Si Si O O Hf Hf O Hf Hf O Hf O O O O O Hf O O O O Hf O O Hf Hf Hf Hf Hf O Hf O O Hf Hf O O O O O O O O Hf O O Hf O Hf O O O O O Hf O O Hf O O O O O Hf O O O O Hf O Hf O O O Hf O O Nb O O O O O Dy O O Nb O Nb Dy O O O Nb O O Nb O O Nb O O", "tags": "11100010101011010011110001001100010111001110101101010011110111000111000021212112221112111112212111112221211122222222222121111112212221112112122211111111111111111111111111", "positions_angstrom": [[7.01, 0.592, 9.485], [1.206, 7.869, 9.847], [10.086, 8.589, 12.692], [3.056, 2.138, 5.467], [9.836, 2.84, 7.759], [6.588, 8.017, 8.716], [9.346, 7.142, 12.418], [6.633, 6.939, 7.512], [2.738, 8.233, 9.478], [5.746, 5.693, 7.024], [5.209, 4.464, 12.737], [9.728, 3.36, 6.205], [9.078, 9.988, 10.712], [3.935, 1.754, 13.778], [7.892, 8.933, 8.561], [2.97, 1.264, 11.241], [4.562, 0.267, 6.634], [6.863, 2.815, 7.699], [6.386, 7.05, 11.716], [1.33, 3.115, 11.998], [7.822, 2.031, 11.398], [6.373, 7.376, 10.15], [1.737, 2.535, 6.3], [1.404, 1.349, 7.376], [3.181, 6.99, 6.879], [0.696, 6.345, 10.139], [0.522, 5.616, 8.708], [4.098, 9.515, 7.5], [9.782, 10.107, 12.155], [3.704, 9.891, 12.973], [2.936, 9.624, 8.652], [5.341, 8.984, 8.39], [10.031, 4.957, 6.33], [0.651, 0.47, 12.084], [1.696, 6.51, 6.478], [1.398, 1.659, 11.267], [3.544, 8.305, 10.852], [2.776, 7.524, 13.27], [3.284, 7.019, 8.514], [5.412, 4.876, 8.385], [4.019, 0.901, 12.438], [0.664, 1.739, 9.829], [6.092, 5.475, 11.849], [1.871, 3.975, 7.069], [3.795, 4.156, 12.004], [6.883, 3.196, 6.105], [2.206, 4.466, 12.181], [2.209, 6.551, 14.401], [3.531, 8.483, 6.378], [1.961, 5.113, 13.675], [0.426, 2.668, 5.344], [3.823, 8.396, 12.424], [5.512, 3.273, 8.499], [0.095, 1.511, 8.332], [9.842, 6.494, 11.006], [7.792, 7.519, 12.301], [1.777, 5.532, 11.039], [7.437, 1.513, 15.037], [6.562, 4.777, 5.975], [5.508, 0.822, 11.741], [8.881, 0.388, 13.276], [8.386, 10.261, 9.278], [9.449, 0.382, 8.234], [4.343, 6.039, 6.299], [8.344, 2.953, 5.497], [6.468, 1.55, 10.654], [5.623, 2.778, 10.02], [5.321, 7.856, 12.614], [0.892, 5.282, 7.17], [4.426, 1.811, 6.257], [4.299, 2.592, 7.68], [5.72, 2.302, 5.409], [7.512, 1.848, 24.123], [0.466, 3.062, 20.33], [2.259, 0.705, 24.542], [0.454, 8.17, 20.432], [4.012, 1.855, 24.123], [7.597, 9.399, 18.882], [9.198, 0.26, 19.177], [2.256, 5.958, 24.55], [0.509, 3.108, 22.544], [9.259, 8.398, 24.492], [5.579, 6.85, 20.612], [3.847, 6.877, 18.594], [3.897, 3.021, 20.479], [5.764, 0.704, 24.546], [3.909, 4.324, 18.959], [5.662, 9.431, 20.83], [2.131, 1.859, 20.586], [7.696, 3.09, 20.454], [9.307, 4.25, 20.864], [0.507, 5.633, 22.736], [4.007, 7.108, 24.12], [2.295, 0.404, 19.206], [9.26, 9.766, 23.014], [5.833, 5.498, 19.044], [7.588, 7.926, 20.337], [5.435, 5.632, 17.005], [7.103, 2.51, 16.953], [3.947, 9.388, 18.665], [9.257, 5.956, 24.553], [0.509, 1.851, 24.123], [5.761, 9.769, 23.018], [7.147, 1.301, 19.788], [5.759, 5.96, 24.55], [2.401, 9.579, 20.849], [9.404, 1.797, 20.454], [7.774, 4.127, 15.811], [7.512, 0.383, 22.725], [5.759, 3.146, 24.498], [9.26, 3.143, 24.506], [2.258, 9.772, 23.014], [2.256, 8.399, 24.486], [0.508, 8.359, 22.533], [7.51, 7.105, 24.122], [0.508, 0.386, 22.728], [9.259, 4.515, 23.031], [7.519, 3.106, 22.544], [5.756, 8.401, 24.492], [0.519, 9.707, 19.057], [4.01, 8.36, 22.534], [7.359, 6.631, 18.851], [2.265, 5.565, 19.202], [0.856, 6.98, 18.413], [0.603, 1.664, 18.59], [5.841, 0.037, 19.071], [6.206, 3.246, 13.091], [7.514, 8.355, 22.536], [4.008, 5.632, 22.737], [5.795, 4.05, 20.84], [4.013, 0.386, 22.73], [5.759, 4.52, 23.028], [2.261, 3.146, 24.498], [5.253, 2.99, 16.04], [9.381, 7.075, 20.511], [2.722, 3.858, 16.406], [0.507, 7.107, 24.12], [0.857, 7.129, 15.054], [3.994, 8.124, 20.446], [9.258, 0.7, 24.544], [0.142, 4.038, 15.999], [7.511, 5.632, 22.736], [2.256, 4.519, 23.027], [4.011, 3.108, 22.541], [4.337, 1.301, 19.658], [9.29, 4.911, 15.178], [7.05, 3.762, 18.594], [0.973, 4.11, 18.6], [1.987, 8.798, 16.714], [9.16, 3.392, 13.654], [0.632, 1.531, 15.72], [9.334, 0.403, 15.522], [9.258, 6.398, 16.427], [9.648, 9.135, 16.688], [7.825, 2.271, 13.304], [4.834, 5.144, 14.16], [4.392, 4.631, 15.921], [4.276, 0.927, 15.76], [9.469, 6.065, 13.602], [2.204, 4.358, 20.893], [5.904, 0.872, 17.251], [1.284, 2.661, 17.003], [8.688, 1.342, 17.418], [2.212, 6.998, 20.638], [3.621, 8.13, 16.988], [3.211, 6.518, 15.726], [2.783, 1.342, 17.341], [0.126, 7.613, 16.767], [4.663, 9.181, 15.986], [9.24, 9.565, 20.896]]}, "notes_on_the_results": {"known_limit": "Where our DFT code holds a lanthanide's 4f shell in the core, it uses pslibrary's PAW files with an added f projector. That projector was set by agreement with VASP, so a repeat in VASP isn't wholly independent. "}, "run_times": ["melt and quench of 2 cells with the learned potential PET-MAD, 64 runs (170 atoms): 2,602 to 6,623 s each on 4 vCPUs (AMD EPYC, Intel Xeon).", "r²SCAN relaxation in our DFT code, 128 runs (170 atoms): 112 to 731 s each on 16 vCPUs (AMD EPYC, Intel Xeon).", "HSE06 single point in our DFT code, 4 runs (170 atoms): 587 to 910 s each on 16 vCPUs (AMD EPYC, Intel Xeon)."]}